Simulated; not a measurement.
{"formula": "TaRuRhPt", "space_group": "Pmmm", "property": "Bader charges", "method": {"name": "r²SCAN, with Bader's analysis of the density", "program": "our DFT code", "known_error": "In our tests on over 100 crystals, our DFT code's and VASP's mean charges of an element differed by 0.01 e in the median, and by about 0.3 e at most, in perchlorates, where our DFT code's match a calculation with all the electrons."}, "notes": ["A Bader charge is not an oxidation state: in a salt it's usually smaller, and in an alloy it also counts how the atoms share the space.", "Our own script averages the atoms' charges, and gives any maximum of the density on a bond between two like atoms of a non-metal or metalloid to those atoms.", "Electrons between the atoms, as in an electride, count as an atom's unless the density has a maximum there.", "The values leave out spin–orbit coupling."], "structure": {"cell": {"a": 3.814, "b": 3.881, "c": 3.983}, "sites": [["Ta", "1a", 0, 0, 0], ["Ru", "1f", 0.5, 0.5, 0], ["Rh", "1d", 0.5, 0, 0.5], ["Pt", "1g", 0, 0.5, 0.5]], "relaxed_in": "r²SCAN", "starting_structure": "a calculated one from the Alexandria database"}, "values": {"mean_charges_e": {"Ta": 1.63, "Ru": -0.27, "Rh": -0.44, "Pt": -0.93}, "mean_basin_volumes_Å3": {"Ta": 12.0, "Ru": 14.8, "Rh": 14.9, "Pt": 17.3}}, "ground_state": {"method": "r²SCAN", "program": "our DFT code", "energy_above_hull_meV_per_atom": 0, "magnetic_order": "none"}, "run_times": {"this_property": ["Our DFT code, r²SCAN single point with Bader charges (4 atoms, 3,456 k-points): 34 s on 4 vCPUs (AMD EPYC)."]}}